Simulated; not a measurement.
{"formula": "La2InSb", "space_group": "Cmcm", "property": "Mössbauer parameters", "of": {"nucleus": "121Sb"}, "method": {"name": "r²SCAN+rVV10", "program": "dft", "known_error": "In our tests its isomer shifts missed 16 measured ones by 0.5 mm/s on average, and its quadrupole couplings missed 83 measured ones of various elements, three of them Sb's, by 10% in the median."}, "notes": ["The parameters are for atoms at rest. Velocities are for the γ ray of 37.13 keV. The coupling is eQVzz, for the ground level's tabulated quadrupole moment Q of −543 mb (Stone, IAEA, INDC(NDS)-0833, 2021).", "The isomer shift is against InSb, from the density at the nucleus by a straight line that is fitted to the measured shifts of 16 sites. In our tests that line put InSb itself at +0.47 mm/s, and not at zero. How well it ranks similar crystals hasn't been tested.", "Spin–orbit coupling is left out, which can move the gradients at and beside In and Sb. In our tests it moved some heavy elements' by next to nothing, and Bi's in Bi₂Se₃ by over half."], "structure": {"cell": {"a": 4.719, "b": 25.408, "c": 4.568}, "sites": [["La", "4c", 0, 0.0636, 0.25], ["La", "4c", 0, 0.3153, 0.25], ["In", "4c", 0, 0.4623, 0.25], ["Sb", "4c", 0, 0.1885, 0.25]], "relaxed_in": "r²SCAN+rVV10", "starting_structure": "a calculated one from the Alexandria database"}, "values": {"sites": {"Sb": {"isomer_shift_mm_per_s": 1.08, "quadrupole_coupling_mm_per_s": 1.68, "Vzz_1e21_V_per_m2": -3.84, "asymmetry": 0.1, "Vzz_axis": "along b (towards a neighbouring La)"}}}, "ground_state": {"method": "r²SCAN+rVV10", "program": "dft", "energy_above_hull_meV_per_atom": 37, "magnetic_order": "none"}, "notes_on_the_results": {"notes": ["By Löwdin's projections, Sb's valence shell holds 1.54 s and 3.91 p electrons, of which the p orbital along the axis of Vzz holds 1.30 electrons, and the two across it 1.30 each on average. These counts move charge from anions to cations, so they compare only between sites with like neighbours, and to about 0.03 electron. In our tests an imbalance of under 0.2 electron followed the gradient poorly. In a few test crystals an s electron was worth about −19 mm/s of shift, and a p electron +1."]}, "run_times": {"this_property": ["r²SCAN+rVV10 single point with electric field gradients, 2 runs (8 atoms): 16 s (704 k-points) and 30 s (1,440 k-points) on 16 vCPUs (AMD EPYC).", "r²SCAN+rVV10 single point (8 atoms, 324 k-points): 15 s on 16 vCPUs (AMD EPYC).", "Together these used 16 vCPU-minutes."]}}